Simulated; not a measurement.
{"film": "amorphous In–Zn oxide (In:Zn = 1:2)", "defect": "an oxygen vacancy", "method": "Plane-wave PAW DFT in VASP 6.6.1, with the potentials In_d, Ga_d_GW, Zn, O and H, at 450 eV, in a periodic amorphous cell of about 72 metal atoms, made self-consistent at the one k-point (¼, ¼, ¼). Each run begins with a rough one in PBEsol, which in a charged cell gives a BRMIX warning, as it starts from neutral atoms. Every run is a single point at a structure that r²SCAN relaxed in our DFT code, in a cell that a learned potential had quenched. A defect's structure is a minimum from a search about one site. It needn't be the lowest there, nor its charge the stable one. The cell has one defect for about 100 O, and a uniform background cancels any charge. Its O are matched to the perfect film's by the least movement, which also names any vacant site, and a distance from the defect is from the nearest of that site and its H. r²SCAN and LAK are meta-GGAs, and HSE06 is a screened hybrid. A quadrupole coupling, as NMR sees it, is C_Q = eQV_zz/h, where V_zz is the largest principal value in size of the electric field gradient at the nucleus, with the atoms at rest and no spin. η is that tensor's asymmetry, from 0 to 1, and near 1 the sign of C_Q means little. Q is 2.85783 for ²H, −25.58 for ¹⁷O, 772 for ¹¹⁵In, 107 for ⁷¹Ga and 122 for ⁶⁷Zn, in mb (Pyykkö, Mol. Phys. 116, 1328, 2018), the last good to 8%. The cores are frozen, so their polarisation is left out. The atoms described are any H, any hydroxyl's O, the nearest metal to any H on metal and, where electrons are trapped, the nearby metal or pair of metals whose spheres gain most s electrons in r²SCAN. Beside an H, those must also match the metals that hold the electrons in our DFT code. If that leaves no O or no metal, the most changed one is added, which is that within 4 Å whose 1s level the defect moves most, up or down. In, Ga and Zn count as bonded to O within 2.65, 2.35 and 2.5 Å, and to H within 2.45, 2.2 and 2.25, and H to O within 1.3.", "film's_making": "The film is modelled by 7 cubic, periodic and stoichiometric cells of 156 atoms, with no surface and no hydrogen of their own. A learned potential cooled each from a melt, at 10 K/ps from 1,900 to 700 K, at no pressure. 1 more of this film's cells was dropped for beginning to crystallise. r²SCAN relaxed the cells to zero pressure, though a cube keeps a shear stress of about 1 GPa, and aged them: it put a vacancy (neutral, and +2) or a proton at each O, or a hydride beside each metal atom, relaxed, undid that and relaxed again, and kept any form that was over 0.04 eV lower with no O–O or metal–metal bond. A wider search can still find lower ones. A sputtered or ALD film isn't made so, and its structure may differ.", "known_errors": "Against PySCF's r²SCAN with all electrons in 11 small molecules, the gradients at In, Ga and Zn were on average 10 to 12% too small with the usual potentials, and 2 to 4% with semicore ones, which free the next s and p shells. With either they were about 4% too small at O, and 3% too large at H. In four cells of amorphous InGaZnO₄, semicore potentials raised In's by 10%, Ga's by 9% and Zn's by 4%. No value here is corrected for that. In five defects' cells with the usual potentials, a cutoff of 600 eV or four k-points moved an element's in r²SCAN by under 1% on average. No larger cell was tried, and no second code has repeated a film.", "lab_check": "Against seven measured couplings of Zn, Ga and O in crystalline oxides and hydroxides, r²SCAN's median miss was 20%, which misses our bar of 15%, LAK's 20% and HSE06's 18%. r²SCAN's were 20 to 26% too small at three Ga, 43% at the one Zn, and up to 17% too large at three O. With semicore potentials, which we tried afterwards, its median miss was 18%. We found none at In or H, or in a film.", "series": "Quadrupole couplings: oxygen vacancies in amorphous In–Zn oxide (In:Zn = 1:2)", "cell": {"name": "cell 3, site 80", "atoms_with_no_defect": "In24 Zn48 O84", "side_Å": 12.44, "film's_density_g/cm³": 6.17}, "charge": "+2", "metals_about_the_vacant_site_in_the_perfect_film": "In2Zn2", "atoms_within_4_Å_of_the_defect_or_described_below,_by_their_numbers_in_this_cell,_xyz_in_Å": "the vacant site: 0.00 0.00 0.00; O 76: 0.96 0.49 1.15; Zn 47: 0.33 1.65 -0.35; O 95: -1.06 1.01 -1.68; In 11: 1.27 -1.67 0.75; In 23: -0.27 -0.90 -2.12; O 103: -0.76 -1.85 1.44; O 78: 0.55 -2.49 -1.11; Zn 44: -1.92 -0.46 2.09; O 93: -2.26 -1.46 -1.22; O 90: -0.24 2.94 0.99; Zn 26: 0.03 1.79 2.64; O 100: 3.11 -0.84 0.04; Zn 56: 2.94 0.73 1.35; O 137: 1.74 -0.14 -2.84; In 16: -3.23 0.50 -1.06; O 96: 1.48 2.66 -1.64; In 21: -1.80 -3.07 0.07; O 107: -1.92 1.38 2.76; O 83: -3.56 0.04 1.06; Zn 61: 3.42 0.19 -1.73", "nuclei": [{"nucleus": "¹⁷O of atom 95", "is": "the most changed O within 4 Å", "neighbours_(and_how_many_O_each_metal_has)": "Zn at 1.97 Å (4 O), Zn at 2.03 Å (4 O), In at 2.11 Å (5 O), In at 2.31 Å (6 O)", "from_the_defect_Å": 2.23, "in_the_perfect_film": "Zn at 1.96 Å (4 O), Zn at 2.09 Å (4 O), In at 2.19 Å (6 O), In at 2.21 Å (6 O)", "moved_from_there_Å": 0.47, "in_the_perfect_film_in_r²SCAN": {"C_Q_MHz": 2.11, "η": 0.48}, "C_Q_MHz": {"r²SCAN": 1.95, "LAK": 1.89, "HSE06": 1.97}, "η": {"r²SCAN": 0.83, "LAK": 0.86, "HSE06": 0.76}}, {"nucleus": "¹¹⁵In of atom 23", "is": "the most changed metal within 4 Å", "neighbours": "O at 2.02, 2.06, 2.11, 2.25 and 2.27 Å; nearest metal Zn at 3.14 Å", "from_the_defect_Å": 2.31, "in_the_perfect_film": "O at 2.07, 2.13, 2.19, 2.21, 2.27 and 2.33 Å; nearest metal Zn at 2.95 Å", "moved_from_there_Å": 0.13, "in_the_perfect_film_in_r²SCAN": {"C_Q_MHz": 216, "η": 0.57}, "C_Q_MHz": {"r²SCAN": 184, "LAK": 183, "HSE06": 194}, "η": {"r²SCAN": 0.31, "LAK": 0.31, "HSE06": 0.32}}], "other_atoms_within_4_Å": {"columns": "the atom (and its neighbours), its distance from the defect in Å, C_Q in MHz in the perfect film in r²SCAN, the same here in r²SCAN, LAK and HSE06, and η here in r²SCAN", "rows": ["O 76 (InZn3) 1.57 2.53 1.77 1.68 1.84 0.18", "Zn 47 (4 O) 1.72 26.4 -13.5 -13.8 -14.1 0.78", "In 11 (5 O, was 6 O) 2.23 184 218 216 231 0.30", "O 103 (In2Zn2) 2.46 1.79 2.85 2.68 3.01 0.58", "O 78 (In2Zn, was In3Zn) 2.79 -2.25 2.61 2.40 2.79 0.57", "Zn 44 (4 O) 2.88 -19.0 25.2 25.7 25.7 0.88", "O 93 (In4) 2.95 1.80 1.71 1.60 1.81 0.68", "O 90 (Zn4) 3.11 1.91 2.27 2.22 2.32 0.29", "Zn 26 (5 O, was 4 O) 3.19 11.7 -14.0 -14.4 -14.3 0.90", "O 100 (InZn3) 3.22 -2.19 -2.33 -2.16 -2.51 0.45", "Zn 56 (4 O) 3.31 43.5 25.3 25.8 25.7 0.26", "O 137 (In2Zn2) 3.34 1.58 1.73 1.69 -1.75 0.89", "In 16 (6 O) 3.44 101 -153 -152 -161 0.33", "O 96 (In2Zn2) 3.46 -1.72 -2.78 -2.70 -2.88 0.21", "In 21 (5 O, was 6 O) 3.56 214 233 231 243 0.14", "O 107 (In2Zn2) 3.63 3.32 1.90 1.83 1.89 0.91", "O 83 (In2Zn2) 3.71 1.79 1.63 1.56 1.79 0.35", "Zn 61 (4 O, was 5 O) 3.84 -6.9 25.3 26.0 25.6 0.27"]}, "run_times": ["r²SCAN ground state, with core levels and field gradients, in VASP, 2 runs (155 to 156 atoms): 403 to 632 s each on 16 vCPUs (AMD EPYC, Intel Xeon).", "LAK ground state, with core levels and field gradients, in VASP (155 atoms): 1,001 s on 16 vCPUs (Intel Xeon).", "HSE06 ground state, with core levels and field gradients, in VASP (155 atoms): 2,167 s on 16 vCPUs (Intel Xeon)."]}